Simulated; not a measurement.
{"formula": "Zr5Pd3", "space_group": "Pmmm", "property": "magnetic moments under pressure", "method": {"name": "r²SCAN, from cells of slightly less and more volume with the shape and atoms relaxed, at 0 K", "program": "dft", "known_error": "In our tests of r²SCAN on three strongly magnetic metals, the net moment's fall with pressure was within 12% of the measured one in two of them, but three times too small in YFe₂, and in 29 crystals whose d ln m/d ln V was 1 or more, another meta-GGA found no magnetic order in half, and typically differed by a factor of two in the rest."}, "caution": "The crystal's structure or ground state is in some doubt; see the notes after the results.", "values": {"log_moment_slope_with_log_volume": 0.44, "hydrostatic_bulk_modulus_GPa": 130}, "structure": {"cell": {"a": 3.287, "b": 6.562, "c": 14.621}, "sites": [["Zr", "2m", 0, 0.2324, 0], ["Zr", "2s", 0.5, 0, 0.3781], ["Zr", "2t", 0.5, 0.5, 0.3857], ["Zr", "4u", 0, 0.2571, 0.2388], ["Pd", "2n", 0, 0.2402, 0.5], ["Pd", "2s", 0.5, 0, 0.1335], ["Pd", "2t", 0.5, 0.5, 0.1074]], "relaxed_in": "r²SCAN", "starting_structure": "a calculated one from the Alexandria database"}, "ground_state": {"method": "r²SCAN", "program": "dft", "energy_above_hull_meV_per_atom": 33, "magnetic_order": "antiferromagnetic", "kind_of_order_is_decided_in_this_method": false}, "notes_on_the_results": {"notes": ["With 2% less and more volume (steps of 0.02 in ln V), and the shape and atoms relaxed, in the same magnetic order, the pressure changes by +2.70 and −2.49 GPa, which is a bulk modulus of 130 GPa. Each 1% of volume changes a by 0.34%, b by 0.31% and c by 0.36%.", "The integral of the spin density's size, which is 0.09 μB per atom, changes by −0.92% when squeezed and by +0.83% when stretched, so d ln m/d ln V is 0.44.", "The remaining notes are on the crystal's structure and ground state.", "The crystal's relaxation began in space group P4/mmm with 8 atoms in the primitive cell, and didn't keep that symmetry.", "The magnetic order is undecided, since the lowest states are too close to rank with confidence. DFT often gives a metal weak moments that the real one lacks, so this one's may not be real.", "Against the structure on which the magnetic orders were first compared, the lowest one's relaxation shifts atoms by up to 0.25 Å."]}, "run_times": {"this_property": ["r²SCAN relaxation in a fixed cell, 6 runs (32 atoms, 144 k-points, spin-polarised): from 4.2 min (3 steps) to 6.6 min (4 steps) on 16 vCPUs (AMD EPYC), summing to 32 min."]}}